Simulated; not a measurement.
{"formula": "Fe3OF5", "space_group": "P2_1", "property": "refractive index and optical absorption", "method": {"name": "r²SCAN+U by independent particles, moved to HSE06's gap, without excitons, local fields, phonons or spin–orbit coupling", "program": "dft", "known_error": "We have no test on magnets, and in our tests on 54 other crystals with direct gaps over 1.2 eV, it missed the refractive index measured below the gap by 3% on average."}, "notes": ["In a magnet one shift for all transitions is crude, and those within an ion's own shell, which colour many such crystals, are missing.", "The onsets share the error of HSE06's gap. In our tests on 44 magnetic insulators of 3d metals, HSE06 missed the measured gap, mostly an edge of absorption, by 0.7 eV on average, and was usually too wide.", "The remaining notes are on the crystal's structure and ground state.", "In our tests on five chlorides and bromides, the gap in r²SCAN with a U was up to 1.5 eV too narrow. We have tested no fluoride, whose gap may be several eV too narrow.", "r²SCAN+U can choose the wrong magnetic order, or give one to a crystal that really has none."], "caution": "Some of these results are doubtful; see the notes after them.", "values": {"refractive_index_at_long_wavelengths": 1.75, "electronic_permittivity": 3.06, "refractive_index_at_589_nm": 1.86, "refractive_index_at_589_nm_by_polarisation": {"at 28° from c": 1.74, "along b": 1.78, "at 29° from a": 2.05}, "birefringence_at_long_wavelengths": 0.174, "birefringence_at_589_nm": 0.313, "abbe_number": null, "onset_of_direct_absorption_at_1_per_μm_eV": 2.11, "onset_above_band_gap_eV": 0.18, "onset_of_direct_absorption_at_10_per_μm_eV": 3.07, "direct_absorption_at_589_nm_per_μm": 0.96, "efficiency_of_an_ideal_solar_cell_0.5_μm_thick_by_direct_absorption_percent": 9.3}, "structure": {"cell": {"a": 5.69, "b": 4.686, "c": 7.981, "beta": 91.12}, "sites": [["Fe", "2a", 0.0665, 0, 0.3258], ["Fe", "2a", 0.2566, 0.4903, 0.9852], ["Fe", "2a", 0.4053, 0.9566, 0.6669], ["O", "2a", 0.1977, 0.6705, 0.7548], ["F", "2a", 0.0616, 0.7654, 0.1156], ["F", "2a", 0.1091, 0.1878, 0.5505], ["F", "2a", 0.2892, 0.2666, 0.2276], ["F", "2a", 0.3714, 0.7799, 0.4155], ["F", "2a", 0.443, 0.1649, 0.9014]], "relaxed_in": "r²SCAN+U (U = 2.5 eV on Fe)", "starting_structure": "a calculated one from the Alexandria database"}, "ground_state": {"method": "r²SCAN+U", "program": "dft", "energy_above_hull_meV_per_atom": 44, "magnetic_order": "antiferromagnetic"}, "notes_on_the_results": {"notes": ["Every transition is moved up by 0.62 eV, which makes the least direct gap 1.95 eV, as in HSE06. That is also its band gap, to within 0.02 eV.", "The transition across r²SCAN+U's least direct gap is forbidden or nearly so: its Kane energy 2|p|²/m is under 0.01 eV. No transition at that point up to 3.0 eV higher has a mean Kane energy of 1 eV.", "Some polarisation reaches 1 per μm at 2.00 eV, and at 2.13 eV all of them do, a spread of 0.13 eV. The first polarisation lies nearly perpendicular to the ab plane and the last along b, 90° apart. In between, the strongest absorption falls back to 1.2 per μm, at 2.08 eV.", "Up to 9 eV, the mean ε₂, smoothed by 0.1 eV, has 5 peaks, of which the lowest in energy and the most prominent are 2.1 at 3.2 eV, 2.2 at 3.9 eV, 1.7 at 4.9 eV and 1.7 at 6.9 eV.", "Light of 589 nm lies above the direct gap, so the index there is the real part of a complex one, which we haven't tested and which can change fast with the wavelength. The mean index rises by 0.0681 from 656 to 486 nm, for an Abbe number of 12.7, which doesn't count, since the crystal absorbs at or near those wavelengths.", "Sunlight (AM1.5G) offers 16.2 mA/cm² above the band gap of 1.93 eV, of which a film 500 nm thick on a mirror, with no reflection at its front, absorbs 6.3. With only the radiative loss of a perfect absorber with that gap, a film's efficiency would be 9.3%.", "The remaining notes are on the crystal's structure and ground state.", "Another structure of this formula, one from the Materials Project in space group C2/m, lies 30 meV per atom below the crystal."]}, "run_times": {"this_property": ["HSE06 single point with band energies (36 atoms, 18 k-points, bands at 6 k-points, spin-polarised): 96 s on 32 vCPUs (Intel Xeon).", "r²SCAN+U single point with independent-particle optics (36 atoms, 96 k-points, 48-point k-mesh for the optics, 335 bands, k·p interpolation between the k-points, spin-polarised): 4.3 min on 16 vCPUs (Intel Xeon).", "r²SCAN+U single point with independent-particle optics (36 atoms, 96 k-points, 1 k-point for the optics, 105 empty bands, spin-polarised): 3.5 min on 16 vCPUs (Intel Xeon).", "Together these used 2.9 vCPU-hours."]}}